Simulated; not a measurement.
{"formula": "LaInGeS4", "space_group": "P2_1", "property": "point defect", "of": {"defect": "Al on Ge's site"}, "method": {"name": "HSE06 supercell at one k-point, with the atoms held where r²SCAN+rVV10 left them after a search in PBEsol, and corrected for its size", "program": "VASP 6.6.1, with our DFT code for the band gap and the permittivities, and pydefect 0.10.1 for the correction", "known_error": "Only two deep acceptors' levels were checked, which were 0.06 and 0.13 eV deeper than measured; it binds localised holes less deeply than our study in r²SCAN, by up to 2 eV in the widest gaps."}, "notes": ["Charges from +1 to −1 were calculated, in a supercell of 56 atoms whose images lie 11.3 Å apart. There, at one mean-value k-point, away from Γ, VASP relaxed ten defect structures with PBEsol, and then, with r²SCAN+rVV10, the best at each charge that the defect held. A relaxation stops, often at its first step in the second functional, once it is predicted to gain under 4 meV more in the first or 8 meV in the second, and that gain is counted. One that runs out of steps may have up to 50 meV left. The size correction (after Kumagai and Oba) uses a static permittivity of 15.1 to 19.4 by axis.", "This Al has no valence electron left to give once the defect's charge is −1, so at +1 the further holes are on the host's atoms. Only the nearest neighbours are listed, so longer bonds may be left out.", "The remaining notes are on the crystal's structure and ground state.", "The gap in r²SCAN+rVV10 is typically 20 to 30% too narrow, by our tests."], "caution": "Some of these results are doubtful; see the notes after them.", "structure": {"cell": {"a": 6.658, "b": 6.712, "c": 8.517, "beta": 107.42}, "sites": [["La", "2a", 0.2355, 0, 0.0554], ["In", "2a", 0.2801, 0.0933, 0.5676], ["Ge", "2a", 0.2111, 0.5316, 0.8064], ["S", "2a", 0.0244, 0.2744, 0.2364], ["S", "2a", 0.0147, 0.2599, 0.7778], ["S", "2a", 0.4046, 0.5675, 0.0688], ["S", "2a", 0.4103, 0.5181, 0.6423]], "relaxed_in": "r²SCAN+rVV10", "starting_structure": "a calculated one from the Open Quantum Materials Database"}, "values": {"host_band_gap_eV": 2.17, "stable_charges": [1, -1], "further_charges_may_be_stable": true, "transition_levels": [{"charges": "+1/-1", "above_valence_band_eV": 0.51, "below_conduction_band_eV": 1.66}]}, "ground_state": {"method": "r²SCAN+rVV10", "program": "our DFT code", "energy_above_hull_meV_per_atom": 126, "magnetic_order": "none"}, "notes_on_the_results": {"notes": ["VASP then ran HSE06 on four of the defect's structures and on the perfect cell, with the atoms held. Those are the states that were stable in r²SCAN or might become so, and the hybrid hasn't tested any other charge. The valence-band top is the perfect cell's highest level, moved by r²SCAN's step from its k-point to the true top, and the gap of 2.2 eV is HSE06's by our DFT code.", "As the Fermi level rises through the gap, the defect's charge goes from +1 to −1. (+1/−1) lies 0.51 eV above the valence-band top and 1.66 eV below the conduction-band bottom. It takes more than one electron at once, but there the charge 0 lies 0.04 eV higher, so near that a negative U isn't shown.", "Counting from the valence-band top, the study from r²SCAN+rVV10's energies, in the same gap, has (+1/0) unsettled at 0.27 eV; (0/−1) at 0.61 eV. That study's energy at a charge of 0 isn't plain r²SCAN's, whose self-interaction tends to spread a carrier. The trapped hole's energy is taken from its orbital, as calculated in the same structure without that carrier.", "At a charge of −1, it has 4 S at 2.22 to 2.26 Å, where Ge had 4 S at 2.20 to 2.23 Å. At a charge of +1, it has 4 S at 2.23 to 2.30 Å, where Ge had 4 S at 2.20 to 2.23 Å, and one In atom has moved 1.2 Å off its site.", "With self-interaction taken out, the study in r²SCAN traps a hole 0.61 eV from the valence-band top, at a charge of 0. Methods can differ by half an eV or more on such a carrier, even on one structure.", "Much of the conduction-band bottom lies on La, whose 4f levels r²SCAN+rVV10 misplaces, so the defect's levels are less sure than usual.", "The remaining notes are on the crystal's structure and ground state.", "The crystal's relaxation moved far from the starting structure."]}, "run_times": {"this_property": ["Our DFT code, r²SCAN single point (14 atoms, 24 k-points): 12 s on 4 vCPUs (AMD EPYC).", "Our DFT code, r²SCAN single point (14 atoms, 120 k-points): 12 s on 16 vCPUs (AMD EPYC).", "Our DFT code, r²SCAN single point with band energies, 2 runs (14 atoms, 24 k-points): 17 s (bands at 74 k-points) and 19 s (bands at 85 k-points) on 16 vCPUs (AMD EPYC).", "Our DFT code, r²SCAN single point with band energies (14 atoms, 60 k-points, bands at 4 k-points): 20 s on 4 vCPUs (AMD EPYC).", "Our DFT code, HSE06 single point with band energies (14 atoms, 24 k-points, bands at 4 k-points): 2.7 min on 16 vCPUs (AMD EPYC).", "Our DFT code, r²SCAN DFPT Γ-point phonons, permittivity and Born charges with their ground state (14 atoms, 48 k-points, further k-points of its own for the field's response): 83 s on 16 vCPUs (AMD EPYC).", "pydefect, finite-size charge corrections, 16 runs: 2 to 3 s each on 4 vCPUs, summing to 35 s.", "Its runs, timed or not, include those on the perfect crystal, and the semilocal search for the defect's structures."]}}